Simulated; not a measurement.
{"formula": "MgFeGe2", "space_group": "Cmcm", "property": "relaxed structure and formation energy", "method": {"name": "r²SCAN", "program": "dft", "known_error": "On magnetic metals in our tests, it missed measured formation enthalpies by 0.08 eV per atom and volumes by 2% on average. Its competing phases and elements may have used any of our builds. Put on one zero, their energies agreed within 0.13 meV per atom in nine of ten, but about one magnetic run in fifty ended in another state."}, "notes": ["A learned potential took the relaxation's first steps, and DFT finished it. No distortion of lower symmetry was looked for, except any that an order of spins or orbitals brings, so the crystal may be unstable against one.", "The hull is built from a list of measured and predicted phases of these elements, in the same method. Most of those were relaxed by a learned potential and then loosely by DFT, which in a few left the potential's cell as it was.", "In our tests the cohesive energies of 22 transition metals missed by 0.4 eV per atom on average, and a compound carries its elements' errors in proportion.", "The states at the Fermi level are averaged over about 0.1 eV.", "The formation energy is relative to hcp Mg, ferromagnetic bcc Fe and diamond Ge.", "Our list of phases has no other structure of this formula, so none was compared.", "r²SCAN puts the magnetic metals Cr, Fe and Co too low in energy beside many of their compounds, so one that has been made can seem unstable, most of all where that element is among its competing phases. In our tests, the formation energies of CoSb, Co₂P, Zr₂Co, HfCo₂, FeGe, FeSi and Cr₃Si lay about 0.1 to 0.2 eV per atom above measured ones, but those of Pt's alloys with Cr or Fe (CrPt₃, FePt, FePt₃ and Fe₃Pt) lay about as far below.", "r²SCAN can give a metal moments that are too large, or that the real one lacks, and can choose the wrong order."], "structure": {"cell": {"a": 3.44, "b": 9.592, "c": 7.56}, "sites": [["Mg", "4c", 0, 0.0563, 0.25], ["Fe", "4c", 0, 0.7789, 0.25], ["Ge", "8f", 0, 0.3534, 0.0399]], "relaxed_in": "r²SCAN", "before_relaxation": {"source": "a calculated one from the Alexandria database", "space_group": "Cmcm", "cell": {"a": 3.38, "b": 9.692, "c": 7.59}, "sites": [["Mg", "4c", 0, 0.0523, 0.25], ["Fe", "4c", 0, 0.7754, 0.25], ["Ge", "8f", 0, 0.3556, 0.0389]]}}, "values": {"formation_energy_eV_per_atom": -0.002, "energy_above_hull_meV_per_atom": 155, "cohesive_energy_eV_per_atom": 3.54, "band_gap_eV": 0.0, "states_at_fermi_level_per_eV_per_atom": 0.31, "unenhanced_sommerfeld_coefficient_mJ_per_K2_per_mol_of_atoms": 0.74, "density_g_per_cm3": 6.0, "volume_Å3_per_atom": 15.59, "magnetic_order": "antiferromagnetic", "kind_of_order_is_decided_in_this_method": true, "net_moment_μB_per_formula_unit": 0.0, "dimensions_of_bonding": 3, "is_polar": false, "nearest_neighbours_Å": {"Fe–Ge": 2.45, "Mg–Fe": 2.66}, "neighbours": {"Mg": "3 Fe (1 at 2.66 and 2 at 2.74 Å) and 8 Ge (4 at 2.92 and 4 at 3.04 Å) [2 more Ge at 3.26 Å]", "Fe": "6 Ge (4 at 2.45 and 2 at 2.53 Å) and 3 Mg (1 at 2.66 and 2 at 2.74 Å)", "Ge": "3 Fe (2 at 2.45 and 1 at 2.53 Å), 3 Ge (2 at 2.69 and 1 at 2.88 Å) and 4 Mg (2 at 2.92 and 2 at 3.04 Å) [1 more Mg at 3.26 Å]"}, "shortest_distances_of_other_pairs_Å": {"Mg–Mg": 3.44, "Fe–Fe": 3.44}, "lowest_mixture_of_other_formulas": [{"formula": "Mg2Ge", "space_group": "Fm-3m", "share_of_atoms": 0.375, "formation_energy_eV_per_atom": -0.351, "structure_is_from": "the Materials Project"}, {"formula": "Fe3Ge", "space_group": "Pm-3m", "share_of_atoms": 0.333, "formation_energy_eV_per_atom": -0.075, "structure_is_from": "the Materials Project"}, {"formula": "Ge", "share_of_atoms": 0.292}], "energy_above_that_mixture_meV_per_atom": 155}, "run_times": {"relaxation_and_ground_state": ["The learned potential PET-OMat, first guess at the structure, which DFT may not use (8 atoms): 9 s on 4 vCPUs (AMD EPYC).", "r²SCAN single point, 9 runs (8 atoms): from 6 s (240 k-points, light settings) to 19 s (240 k-points, spin-polarised, light settings) on 4 vCPUs (AMD EPYC), summing to 2.1 min.", "r²SCAN single point, 15 runs (spin-polarised): from 8 s (16 atoms, 120 k-points, light settings) to 25 s (16 atoms, 360 k-points) on 16 vCPUs (AMD EPYC), summing to 3.4 min.", "r²SCAN relaxation, 3 runs (spin-polarised, 6 steps): from 16 s (8 atoms, 324 k-points) to 40 s (16 atoms, 360 k-points) on 16 vCPUs (AMD EPYC), summing to 76 s.", "r²SCAN single point with band energies (16 atoms, 360 k-points, bands at 179 k-points, spin-polarised): 43 s on 16 vCPUs (AMD EPYC).", "Together these used 96 vCPU-minutes."]}}